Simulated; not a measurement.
{"formula": "SrCu2O2", "space_group": "I4_1/amd", "property": "lattice thermal conductivity", "of": {"temperature_K": 600}, "method": {"name": "the phonons' Boltzmann equation with three-phonon, four-phonon and isotope scattering, and wave-like tunnelling between branches, on forces from r²SCAN", "program": "The DFT code, phono3py 4.13 and FourPhonon 1.3, with our own scripts for the force constants", "known_error": "In our tests near 300 K, some in PBEsol, crystals that were too anharmonic for this method or had imaginary modes came out at 0.3 to 4 times the measured value."}, "notes": ["The crystal is taken as perfectly ordered, and any mixing of its elements on one kind of site, as in a solid solution, would usually lower the conductivity, and greatly if their masses differ widely.", "Wavevectors q are in the reciprocal axes of the conventional cell.", "The remaining notes are on the crystal's structure and ground state.", "r²SCAN binds monovalent Cu in oxides too weakly against divalent Cu and the metal, by about 0.1 eV for each Cu atom in our test against measurement. So it makes Cu₂O unstable against CuO and Cu, though the real one is stable.", "r²SCAN puts Cu's and Ag's filled d levels too high, so such a compound's gap is typically 0.8 to 1.5 eV too narrow, and can close."], "caution": "Some of these results are doubtful; see the notes after them.", "structure": {"origin_choice": 2, "cell": {"a": 5.459, "c": 9.795}, "sites": [["Sr", "4a", 0, 0.75, 0.125], ["Cu", "8d", 0, 0, 0.5], ["O", "8e", 0, 0.25, 0.1251]], "relaxed_in": "r²SCAN", "starting_structure": "a calculated one from the Materials Project"}, "values": {"conductivity_W_per_m_K": null}, "ground_state": {"method": "r²SCAN", "program": "dft", "energy_above_hull_meV_per_atom": 29, "magnetic_order": "none"}, "notes_on_the_results": {"notes": ["The conductivity isn't settled, since in displacements as large as thermal motion's at 600 K the cubic forces are 33.3% of the harmonic ones, and we trust force constants of the lattice at rest only up to 30%. The fitted force constants give no imaginary phonon.", "Its phonons' widths are on average 14.6% of their frequencies, where we trust this perturbation theory only up to 8%. Without four-phonon scattering, whose calculated rates are unsure once they are so high, the mean width would be 7.8%. The solution itself came to 1.27 W/(m K), as a mean over directions. That and the figures below may be far off, and count as no values. In our tests, crystals that were too anharmonic mostly came out at 0.4 to 0.9 times their measured conductivities, but CuI at 4 times. The force constants were fitted to the forces in 82 randomly displaced supercells, with Born charges found by perturbation theory with r²SCAN.", "By direction, the solution came to 1.21 W/(m K) in the plane of a and b, and 1.38 along c.", "The heat capacity is 2.71 MJ/(m³ K). In displacements as large as classical thermal motion's, the cubic forces are 33% of the harmonic ones. The strongest bonds set that figure, which says little of a loosely held atom. Over all the modes, most of which carry little heat, the phonons' widths are on average 14.6% of their frequencies, and would be 7.8% without four-phonon scattering. Four-phonon collisions make 30% of the scattering of those that carry the heat.", "Half of the heat is carried by phonons below 48 cm⁻¹, and nine tenths below 162, in a spectrum that reaches 652 and whose widest gap runs from 285 to 510. Half is carried by free paths of over 4.1 nm, in modes that hold 1.1% of the heat capacity. Half is carried by phonons that are faster than 1.9 km/s, and half by those that live longer than 2.0 ps. These medians follow whichever modes still carry the heat, so more scattering can raise them.", "By frequency, in steps of 25 cm⁻¹ from zero, the shares of the heat are 23, 30, 14, 13, 4, 4, 5, 2 and 3%, with 3% above 225. By branch, counted from the lowest at each wavevector, the first 6 carry 34, 18, 13, 3, 4 and 6%, and the other 24 together 22%.", "These are the 8 modes with the largest shares of the heat on this mesh of 810 wavevectors, each with its number of equivalent wavevectors, its frequency, speed and lifetime, and their joint share: branch 1 at q = (1/9, 0, 0), ×4, 13 cm⁻¹, 1.9 km/s, 56 ps, 6.0%; branch 1 at q = (1/9, 0, 1/5), ×8, 19 cm⁻¹, 2.0 km/s, 24 ps, 4.6%; branch 2 at q = (1/9, 0, 0), ×4, 15 cm⁻¹, 2.1 km/s, 32 ps, 4.2%; branch 3 at q = (0, 0, 1/5), ×2, 41 cm⁻¹, 5.7 km/s, 8.0 ps, 3.8%; branch 1 at q = (1/9, 1/9, 0), ×4, 20 cm⁻¹, 2.1 km/s, 24 ps, 2.6%; branch 1 at q = (0, 0, 1/5), ×2, 14 cm⁻¹, 2.0 km/s, 37 ps, 2.3%; branch 2 at q = (0, 0, 1/5), ×2, 14 cm⁻¹, 2.0 km/s, 37 ps, 2.3%; branch 3 at q = (1/9, 1/9, 1/5), ×8, 53 cm⁻¹, 3.9 km/s, 2.9 ps, 2.0%. The modes nearest Γ also stand for the longer waves that the mesh misses, so their shares, and those of the lowest frequencies, depend on the mesh. The four-phonon rates are sampled at random, so the lifetime and share of a mode that is scattered mostly that way can be far off.", "It would be 45% higher without four-phonon scattering, the same with one isotope of each element, and the same by relaxation times, which treat every collision as resisting the flow. Tunnelling between modes gives 31% of it, or 0.40 W/(m K), which is left out of the shares of the heat above. Tunnelling isn't calculated again for any figure in grains, with one isotope or without four-phonon scattering. Our own correction for the longest sound waves, which phono3py's mesh samples poorly, gives 9% of the conductivity. In grains of 100 nm, whose walls scatter every phonon, it is 1.13 W/(m K), or 89% as much.", "At 600 K its phonons are strongly damped. Heat then also shifts their frequencies, which is left out, and can change the value by a third or more.", "A separate calculation of its harmonic spectrum, by frozen waves, found no imaginary mode at its own wavevectors."]}, "run_times": {"this_property": ["Drawing of randomly displaced supercells: 1 s on 4 vCPUs (AMD EPYC).", "r²SCAN single point, 72 runs: from 11 s (30 atoms, 4 k-points) to 38 s (50 atoms, 6 k-points) on 4 vCPUs, summing to 29 min.", "r²SCAN single point, 14 runs: from 9 s (40 atoms, 12 k-points) to 20 s (50 atoms, 12 k-points) on 16 vCPUs (AMD EPYC), summing to 2.7 min.", "r²SCAN DFPT permittivity and Born charges with their ground state (10 atoms, 5×5×5 k-mesh, 5×5×5 k-mesh for the density and further k-points of its own for the field's response): 13 s on 16 vCPUs (AMD EPYC).", "phono3py and FourPhonon, phonon Boltzmann transport with three-phonon scattering and randomly sampled four-phonon processes, after a fit of force constants to given forces (10 atoms, 810 three-phonon q-points): 2.9 min on 16 vCPUs (AMD EPYC).", "Together these used 3.5 vCPU-hours."]}}